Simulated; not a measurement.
{"material": "amorphous Ge₁₂Te₈₈", "nominal_atomic_percent": {"Ge": 12.0, "Te": 88.0}, "how_its_cells_were_made": "A learned potential (a NEP) cooled 6 melts of about 100 atoms (starting temperature 1200 K) at 0.7 K/ps, under 0.3 GPa, and another, PET-MAD, annealed them. VASP, in r²SCAN+rVV10 without spin, then relaxed each glass's atoms and volume at 0 K. The melts were cooled under a load, which was chosen to bring six trial glasses near their measured densities. So fast a quench leaves more disorder than a real glass has, and the composition may really crystallise or unmix.", "cell": "Number 2 of 6. One cell's values scatter about the glass's.", "atoms_in_the_cell": {"Ge": 12, "Te": 88}, "structure": {"method": "A learned potential's quench, last relaxed in r²SCAN+rVV10 by our DFT code.", "cubic_cell_side_angstrom": 15.332, "positions_angstrom": {"Ge": [[3.28, 11.89, 3.5], [1.06, 5.29, 9.66], [0.39, 7.63, 14.35], [9.77, 8.3, 14.32], [2.55, 6.97, 10.97], [9.47, 6.06, 7.21], [2.04, 6.07, 6.18], [3.61, 10.77, 14.75], [3.74, 6.61, 0.21], [0.09, 10.99, 4.72], [12.42, 11.63, 7.63], [12.76, 9.18, 1.77]], "Te": [[8.59, 9.08, 4.87], [13.14, 3.0, 10.3], [9.59, 11.68, 11.56], [12.17, 5.57, 4.09], [5.34, 9.76, 9.97], [2.23, 3.88, 7.68], [14.05, 8.8, 4.04], [13.94, 14.99, 6.25], [4.73, 15.22, 8.83], [14.02, 2.33, 14.65], [12.28, 3.26, 1.27], [11.44, 0.31, 12.62], [0.62, 0.2, 8.96], [12.87, 13.45, 4.2], [5.64, 5.4, 4.73], [11.97, 1.5, 7.22], [8.93, 11.97, 2.51], [14.98, 14.84, 11.47], [15.13, 11.35, 14.05], [5.41, 4.71, 0.84], [8.67, 6.0, 13.53], [0.2, 7.71, 7.19], [11.99, 8.45, 12.95], [1.51, 5.68, 3.58], [11.6, 13.36, 9.46], [2.16, 14.97, 5.69], [11.52, 7.31, 6.11], [6.7, 7.25, 10.25], [10.33, 9.01, 10.49], [12.65, 5.3, 11.9], [14.32, 3.93, 5.06], [3.7, 12.73, 9.34], [7.49, 2.99, 7.6], [6.98, 2.62, 11.47], [13.31, 1.87, 3.49], [7.74, 8.05, 7.48], [2.05, 2.09, 4.39], [3.11, 2.19, 0.17], [13.33, 7.21, 0.04], [10.33, 12.12, 0.18], [13.29, 15.02, 14.68], [10.3, 2.77, 9.49], [10.24, 8.32, 1.65], [13.89, 12.43, 10.79], [6.7, 11.23, 5.48], [4.55, 8.3, 13.78], [7.87, 12.09, 7.84], [12.65, 9.4, 9.02], [5.27, 2.55, 5.85], [1.05, 9.66, 0.61], [0.11, 8.15, 11.78], [4.44, 7.12, 6.62], [5.84, 0.12, 11.52], [3.06, 13.39, 12.18], [2.82, 8.86, 9.01], [4.76, 5.38, 9.34], [7.79, 14.66, 3.21], [7.27, 6.74, 1.16], [9.77, 0.74, 1.88], [6.11, 7.98, 3.48], [9.59, 5.42, 9.76], [9.2, 3.98, 5.7], [8.06, 14.86, 7.49], [4.18, 15.04, 0.96], [12.86, 11.75, 1.17], [1.62, 5.37, 14.7], [2.55, 10.13, 5.31], [4.53, 13.81, 4.85], [2.58, 1.66, 10.28], [7.98, 9.95, 13.21], [15.03, 11.59, 7.26], [2.07, 13.62, 15.12], [6.78, 14.89, 14.55], [5.05, 11.28, 1.73], [11.02, 11.75, 5.42], [0.88, 1.84, 1.88], [1.59, 10.79, 11.94], [9.96, 0.36, 5.65], [8.02, 1.97, 0.12], [8.99, 14.52, 12.47], [4.76, 4.18, 11.94], [6.44, 2.09, 3.43], [10.79, 4.22, 13.68], [0.86, 12.58, 2.68], [0.61, 3.45, 11.52], [3.08, 7.81, 2.49], [5.46, 12.23, 13.14], [14.05, 5.61, 8.49]]}}, "density": {"method": "The volume that VASP's r²SCAN+rVV10 gave after the learned potential's quench.", "known_error": "It was about 4% under the measured density in 32 chalcogenide glasses and films.", "g_per_cm3": 5.57}, "thermal_conductivity": {"method": "Calculated by the harmonic theory of Allen and Feldman, in r²SCAN+rVV10 without spin, by our plane-wave PAW DFT code. That relaxed the cell's atoms again at its volume, to 0.003 eV/Å, and found its force constants by perturbation theory, at 300 eV and Γ. They were interpolated to 4×4×4 wavevectors. The long-ranged forces of the Born charges are left out in this cell, where the filled and empty levels at that k-point, which may be a defect's, lie within 0.5 eV, and the levels there are smeared by 0.05 eV. A mode's diffusivity sums its couplings to the others by the heat flux, and we gave that sum's delta function a Gaussian's standard deviation of 0.25 meV, which is four spacings of the lower half of the modes. The modes have Bose–Einstein statistics, and the structure is frozen at every temperature. Anharmonicity, the long free paths of sound waves, any electrons' heat and a film's interfaces are left out.", "known_error": "It usually reads low, and it failed its check on changes. For about 35 chalcogenide glasses and films at room temperature, it gave a median of about 0.75 of the measured value, and 0.6 to 1.15 for eight in ten. Most bulk selenides read about 0.7, as did Ge₂Sb₂Te₅, the best-measured film, while one laboratory's films and two Te-rich glasses mostly read high. It followed the changes among bulk Ge–Ga–Se glasses, but among like tellurides it did worse than assuming none. Other temperatures are unchecked, and many such glasses soften or crystallise below 600 K.", "at_300_k_w_per_m_k": 0.125, "along_x_y_and_z_at_300_k_w_per_m_k": [0.135, 0.122, 0.118], "by_temperature_w_per_m_k": {"100 K": 0.119, "150 K": 0.122, "200 K": 0.124, "250 K": 0.125, "300 K": 0.125, "400 K": 0.125, "500 K": 0.125, "600 K": 0.125}}, "run_times": ["r²SCAN+rVV10 relaxation, perturbation theory and Allen–Feldman sums in our DFT code (100 atoms): 3,746 s on 16 vCPUs (AMD EPYC)."]}